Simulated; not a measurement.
{"title": "HCl breaking the Si–Si dimer bond of (*Si)₂(*SiBr)SiBr, on Si(100)-(2×1), with one Br on each dimer atom", "sort": "cleavage of a dimer bond", "process": "chemical etching, by neutral molecules or atoms in a vacuum, with no ions, light or solvent", "equation": "(*Si)₂(*SiBr)SiBr + HCl(g) → (*Si)₂SiBrCl + *SiHBr", "notation": "A star marks an atom that is bound to the rest of the solid, a dot a dangling bond, and (g) one molecule or atom in the gas.", "surface": "Si(100)-(2×1), with one Br on each dimer atom.", "molecules": ["HCl, hydrogen chloride"], "series": [{"series": "A molecule breaks one of a surface atom's bonds (the proton's relay: none; the surface: Si(100)-(2×1), with one Br on each dimer atom; the site: 1; the bond: to *SiBr (a dimer bond); the atom's end groups: Br; the atom's bonds to the solid: 3)", "what_changes": "the etchant", "here": "HCl"}, {"series": "A molecule breaks one of a surface atom's bonds (the etchant: HCl; the proton's relay: none; the atom's end groups: Br; the atom's bonds to the solid: 3; the kind of bond: one to the solid)", "what_changes": "the surface and its site", "here": "Si(100)-(2×1), with one Br on each dimer atom; site 1; (*Si)₂(*SiBr)SiBr; bond to *SiBr (a dimer bond)"}, {"series": "A molecule breaks one of a surface atom's bonds (the etchant: HCl; the proton's relay: none; the surface: Si(100)-(2×1), with one Br on each dimer atom; the site: 1; the atom's end groups at first: Br; the kind of bond: one to the solid; the earlier steps' gas: Br₂)", "what_changes": "the number of earlier steps on that atom", "here": "0, (*Si)₂(*SiBr)SiBr, bond to *SiBr (a dimer bond)"}], "method": {"slab": "The slab was cut from the bulk crystal, with 7 atomic layers and an H-capped back. The lowest 2 layers and their H are held. For this record DFT relaxed all but the 32 held atoms of the slab's 80 (Si₅₆H₁₆Br₈), in a periodic cell of 10.87 by 10.87 Å at 90° (1.18 nm²) that is 27.5 Å high. The cell's sides and the held atoms' places were set beforehand, with our DFT code, another plane-wave PAW code.", "dft": "Plane-wave PAW DFT in VASP 6.6.1, with a cutoff of 500 eV, a 2×2 mesh of k-points shifted from Γ by 0.5 and 0.5 of a step, Gaussian smearing of 0.01 eV and a dipole correction. Each gas is one molecule in a box, at the same cutoff. The PAW datasets are VASP's Br_GW, Cl_h, H_GW and Si, whose projectors are applied in real space on slabs. Structures were converged on r²SCAN+rVV10's own forces, to 0.03 eV/Å unless a doubt says otherwise, by our optimiser, in which a learned potential only chooses the next point. A few later relaxations took BFGS steps instead. Each energy is then a single point from a fresh start, with its total moment held at a whole number. Where a closed shell on a slab had orbitals that polarise easily, or a narrow gap, a start with opposed moments was tried too, and a triplet if that won, if the gap was narrow or, in r²SCAN+rVV10, if one atom had filled and empty levels close together. A molecule with a small gap was tried at other total moments. Other methods began from r²SCAN+rVV10's moments, and on a slab kept an open shell's total. The lowest state is given, and that search can miss a lower one. The values in HSE06-D3(BJ), rev-vdW-DF2 and RPBE are such single points on r²SCAN+rVV10's structures, and not those methods' own minima or saddles. RPBE has no dispersion term, so can put a state that dispersion binds, as it does a large adsorbed molecule, far too high. Short launches in RPBE start each run, seed its spins, and print the charges of r²SCAN+rVV10's orbitals, which they then hold still. Their energies and forces, of which VASP can warn, aren't used. HSE06's exact exchange is on VASP's coarser grid (PRECFOCK = Fast), which by an estimate puts about 1% of such cases off by 0.02 to 0.05 eV, or over 10% of a small value.", "search": "Paths were searched with the potential PET-MAD (PET-MAD-S 1.6, learned from r²SCAN without spin), with D3(BJ) added. From 1 choice of reacting atoms it relaxed 102 poses with the bonds half made, tried to climb from 8 of them to saddles, and drove the bonds from 10 other starts, and found 3 paths, repeats included. 2 of the lowest paths were then tried in DFT. The record gives one that runs downhill from the gas if there is one, and otherwise the lowest, preferring those without side reactions. Each saddle has a negative curvature in DFT, and was followed down on both sides. A lower path, or another reaction altogether, may exist. Any barrier between the gas and the path's start wasn't searched for in DFT. Beside those counts, a second search from 27 new starts, with another learned potential, offered DFT one further path. The path that is given came from it. The lowest product was also sought by a second search, from new starts.", "clusters": "A value “on a cluster” is the slab's in HSE06-D3(BJ), plus the named method's less HSE06-D3(BJ)'s on H13Br2ClSi9, which is cut from each structure around the reacting atoms, with H on its 12 cut bonds. A gas is its own cluster. Those runs are PySCF's, all-electron and scalar-relativistic (X2C), with density fitting and no counterpoise correction. The functionals are in x2c-TZVPPall with added diffuse functions, and the VV10 and rVV10 terms are evaluated on densities that were converged without them. Whatever the cluster leaves out, such as most of a molecule's binding by dispersion, stays the hybrid's. As a test of the cut, the change from r²SCAN+rVV10 to HSE06-D3(BJ) in the barrier differs by 0.05 eV between cluster and slab, or 2% of that value. In six steps of deposition, ωB97M-V's values on a cluster lay a mean 0.07 eV (6%) from its values on the whole slab in our DFT code, mostly binding more, and 0.19 eV (25%) for one adsorption.", "zero_point_terms": "They are harmonic, from the vibrations of 10 atoms at and around the reacting bonds, with all the others held. DFT's are from central differences of 0.03 Å, which soften the turning of an X–H, so that a free H₂'s or HF's reads up to about 200i cm⁻¹. "}, "known_errors": ["Where 17 saddles from the same search were set against experiments, mostly for small molecules on silicon and metals, r²SCAN+rVV10's energy from the gas was off by 0.38 eV on average (70% of their mean size), and too low in 16. Against seven measured activation energies of eliminations from silanes, halodisilanes and germanes in the gas, r²SCAN+rVV10 with zero-point terms was off by 0.18 eV on average (8%), and missed our mark on the changes between like reactions (0.28 eV off, or about 100% of their mean size). On those molecules ωB97M-V (7%) and CCSD(T) (5%) met our marks. The highest step of one atom's removal didn't predict the measured activation energies of eight whole etches of Si and SiO₂, and missed our mark. Three of those, all by halogens or their atoms, had a stage for which no path to a stable product was found, and the other five were off by 0.8 eV on average (about 80%). These checks, and any counts of repeated searches, are from calculations in our DFT code, another code. The quickest 26 of 28 steps that were searched afresh in both codes had the same sort of outcome, though in one a search found only a part of the path. Their r²SCAN+rVV10 barriers and other energies differed by a mean 0.018 eV (under 2%), and by at most 0.05 eV but for two reaction energies (0.13 and 0.28 eV), whose searches probably found different products. The other 2 weren't compared.", "In a random 44 steps with a whole barrier, a harder search from another seed moved that by a mean 0.04 eV (3%), and lowered no highest saddle by over 0.05 eV, but in two it found only a barrier 0.3 or 0.5 eV (5 or 48%) higher. Of eight with a partial or stray path, it lowered one by 1.05 eV (75% of those barriers' mean). Of 11 with no barrier, it gave a saddle in one. ", "Energies are electronic ones, extrapolated to no smearing, with no zero-point, thermal or entropy terms and no spin–orbit coupling. They hold for this slab and coverage, and the slab's size wasn't varied for this case."], "reacting_bonds": {"mechanism_searched": "The reacting Si atom gains Cl, and the Si atom from which it parts gains H.", "site_and_mechanism": "directly", "bonds_to_form": ["Si49–Cl81", "Si52–H82"], "bonds_to_break": ["Cl81–H82", "Si49–Si52"]}, "outcome": "One saddle was found on the path.", "values": [{"quantity": "barrier", "definition": "The energy of the saddle less that of the path's start.", "eV": {"r²SCAN+rVV10": 2.07, "HSE06-D3(BJ)": 2.17, "rev-vdW-DF2": 1.89, "RPBE": 2.71, "ωB97M-V on a cluster": 2.28}, "agreement": "The slab's 3 methods with dispersion span 0.28 eV, or 14% of r²SCAN+rVV10's value.", "zero_point_term_to_add_eV": {"r²SCAN+rVV10": -0.03}}, {"quantity": "saddle's energy from the gas", "definition": "The energy of the saddle less that of the reactants apart. It's negative where the saddle lies below the gas's level.", "eV": {"r²SCAN+rVV10": 1.87, "HSE06-D3(BJ)": 1.96, "rev-vdW-DF2": 1.71, "RPBE": 2.74, "ωB97M-V on a cluster": 2.09}, "agreement": "The slab's 3 methods with dispersion agree on the sign, and span 0.25 eV, or 13% of r²SCAN+rVV10's value. RPBE, without dispersion, has the same sign as r²SCAN+rVV10.", "zero_point_term_to_add_eV": {"r²SCAN+rVV10": -0.02}}, {"quantity": "reverse barrier", "definition": "The energy of the saddle less that of the path's end.", "eV": {"r²SCAN+rVV10": 1.44, "HSE06-D3(BJ)": 1.56, "rev-vdW-DF2": 1.31, "RPBE": 1.35, "ωB97M-V on a cluster": 1.76}, "agreement": "The slab's 3 methods with dispersion span 0.25 eV, or 17% of r²SCAN+rVV10's value.", "zero_point_term_to_add_eV": {"r²SCAN+rVV10": -0.08}}, {"quantity": "largest rise", "definition": "Each method's own largest rise from one state to a later one, between the reactants and the products, among the states that it calculated. In r²SCAN+rVV10 it's from the path's start to the saddle.", "eV": {"r²SCAN+rVV10": 2.07, "HSE06-D3(BJ)": 2.17, "rev-vdW-DF2": 1.89, "RPBE": 2.74, "ωB97M-V on a cluster": 2.28}, "agreement": "The slab's 3 methods with dispersion span 0.28 eV, or 14% of r²SCAN+rVV10's value.", "zero_point_term_to_add_eV": {"r²SCAN+rVV10": -0.03}}, {"quantity": "adsorption energy", "definition": "The energy of the path's start less that of the reactants apart. It's negative where the gas binds, before it reacts. Only places near the reacting sites were searched.", "eV": {"r²SCAN+rVV10": -0.2, "HSE06-D3(BJ)": -0.21, "rev-vdW-DF2": -0.18, "RPBE": 0.03, "ωB97M-V on a cluster": -0.19}, "agreement": "The slab's 3 methods with dispersion agree on the sign, and span 0.03 eV, or 15% of r²SCAN+rVV10's value.", "zero_point_term_to_add_eV": {"r²SCAN+rVV10": 0.01}}, {"quantity": "reaction energy", "definition": "The energy of the path's end less that of the reactants apart. It's negative where the step releases energy. The product is the minimum in which this path ends, and may not be the lowest.", "eV": {"r²SCAN+rVV10": 0.43, "HSE06-D3(BJ)": 0.4, "rev-vdW-DF2": 0.4, "RPBE": 1.39, "ωB97M-V on a cluster": 0.33}, "agreement": "The slab's 3 methods with dispersion agree on the sign, and span 0.03 eV, or 7% of r²SCAN+rVV10's value. RPBE, without dispersion, has the same sign as r²SCAN+rVV10.", "zero_point_term_to_add_eV": {"r²SCAN+rVV10": 0.06}}, {"quantity": "reaction energy to the lowest product found", "definition": "The same equation's energy, to the lowest product found, which was built from another form of it by exchanging the places of unlike groups on one or two atoms, and relaxed by DFT. No path to that product was calculated. This case's series take this value. Its route or site: directly. In it Si49 is bonded to Cl81, Br73, Si48 and Si41; Si52 is bonded to H82, Br76, Si44 and Si43; Cl81 is bonded to Si49; H82 is bonded to Si52.", "eV": {"r²SCAN+rVV10": 0.11, "HSE06-D3(BJ)": 0.08, "rev-vdW-DF2": 0.11, "RPBE": 1.14}, "agreement": "The slab's 3 methods with dispersion agree on the sign, and span 0.03 eV, or 27% of r²SCAN+rVV10's value. RPBE, without dispersion, has the same sign as r²SCAN+rVV10."}], "rate_constants": {"about": "log₁₀ of rates in s⁻¹ over one saddle at one site, by harmonic transition-state theory. Each takes its method's energies, and r²SCAN+rVV10's quantum vibrations of the atoms that the zero-point terms cover, with those under 50 cm⁻¹ raised to that. The spread is that of the methods with dispersion. It isn't the whole error, since tunnelling, other paths, anharmonic motion and the other atoms' entropy are left out. None is given where a barrier is too low for the theory, or from a molecule that the method binds by under 3kT. They haven't been checked against measurements, and aren't rates of growth or etching.", "tables": [{"of": "From the gas over the saddle. It's for a free site and an ideal gas at 1 Torr, and holds while adsorbed molecules mostly desorb again. None is given where they would mostly fill the site.", "rates": [{"celsius": 25, "log10_per_second": {"r²SCAN+rVV10": -28.6, "HSE06-D3(BJ)": -30.2, "rev-vdW-DF2": -26.0, "RPBE": -43.3, "ωB97M-V on a cluster": -32.4}, "spread_in_decades": 6.4}, {"celsius": 250, "log10_per_second": {"r²SCAN+rVV10": -15.2, "HSE06-D3(BJ)": -16.1, "rev-vdW-DF2": -13.7, "RPBE": -23.6, "ωB97M-V on a cluster": -17.4}, "spread_in_decades": 3.7}, {"celsius": 600, "log10_per_second": {"r²SCAN+rVV10": -8.0, "HSE06-D3(BJ)": -8.5, "rev-vdW-DF2": -7.1, "RPBE": -13.0, "ωB97M-V on a cluster": -9.2}, "spread_in_decades": 2.1}]}, {"of": "From the path's start over the saddle. The molecule can desorb instead, so this doesn't rank gases by how readily they react.", "rates": [{"celsius": 25, "log10_per_second": {"r²SCAN+rVV10": -23.7, "HSE06-D3(BJ)": -25.4, "rev-vdW-DF2": -20.8, "RPBE": null, "ωB97M-V on a cluster": -27.3}, "spread_in_decades": 6.5}, {"celsius": 250, "log10_per_second": {"r²SCAN+rVV10": -9.2, "HSE06-D3(BJ)": -10.2, "rev-vdW-DF2": -7.5, "RPBE": null, "ωB97M-V on a cluster": -11.2}, "spread_in_decades": 3.7}]}, {"of": "Backwards from the path's end over the saddle.", "rates": [{"celsius": 25, "log10_per_second": {"r²SCAN+rVV10": -10.1, "HSE06-D3(BJ)": -12.3, "rev-vdW-DF2": -8.0, "RPBE": -8.6, "ωB97M-V on a cluster": -15.6}, "spread_in_decades": 7.6}, {"celsius": 250, "log10_per_second": {"r²SCAN+rVV10": -0.1, "HSE06-D3(BJ)": -1.3, "rev-vdW-DF2": 1.1, "RPBE": 0.8, "ωB97M-V on a cluster": -3.2}, "spread_in_decades": 4.3}, {"celsius": 600, "log10_per_second": {"r²SCAN+rVV10": 5.3, "HSE06-D3(BJ)": 4.6, "rev-vdW-DF2": 6.0, "RPBE": 5.8, "ωB97M-V on a cluster": 3.4}, "spread_in_decades": 2.6}]}]}, "states": {"about": "All of these are r²SCAN+rVV10's, unless a key names another method. An atom's number is its place in the cell, and a bonded neighbour is any atom within about 1.3 times the sum of the covalent radii, which at a saddle can be a mere contact. Energies count from the surface before the step, with any arriving gas far away. An imaginary wavenumber is from DFT's curvature along a direction that the optimiser's model gave, so its size is roughly a lower limit. Stiff vibrations are the harmonic ones above 1300 cm⁻¹, of the atoms around the reacting bonds alone. A slab's gap and edges are those of the whole thin slab at its k-points, surface states and underside included, so they aren't the material's own. Those points omit Γ, so they can overstate even the slab's gap, and serve only to compare states. Where a molecule has no bound empty level, its LUMO is a state of its box. The dipole is the whole cell's, and is positive where its positive end is on top. Bader's charges are left out where their basins were doubtful, and on a slab with covalent bonds between like atoms, where their signs can mislead. Hirshfeld's are on another scale, and are usually several times smaller. ", "in_order": [{"state": "the surface before the step", "is": "a minimum", "lengths_Å": {"Si49–Si52": 2.42}, "bonded_neighbours_Å": {"Si49": "Br73 2.22, Si41 2.35, Si48 2.35, Si52 2.42", "Si52": "Br76 2.22, Si43 2.35, Si44 2.35, Si49 2.42"}, "hirshfeld_charges_e": {"Si49": 0.08, "Si52": 0.08}, "gap_eV": {"r²SCAN+rVV10": 1.48, "HSE06-D3(BJ)": 1.93}, "band_edges_from_the_vacuum_eV": {"r²SCAN+rVV10": {"highest_filled": -5.95, "lowest_empty": -4.47}, "HSE06-D3(BJ)": {"highest_filled": -6.26, "lowest_empty": -4.33}}, "dipole_e_Å": -0.5}, {"state": "the arriving gas", "is": "a molecule of HCl", "lengths_Å": {"Cl81–H82": 1.28}, "stiff_vibrations_per_cm": [2979], "bonded_neighbours_Å": {"Cl81": "H82 1.28", "H82": "Cl81 1.28"}, "hirshfeld_charges_e": {"Cl81": -0.11, "H82": 0.11}, "homo_lumo_gap_eV": {"r²SCAN+rVV10": 7.79, "HSE06-D3(BJ)": 8.3}}, {"state": "the path's start", "is": "a minimum", "energy_eV": -0.2, "lengths_Å": {"Si49–Cl81": 5.51, "Si52–H82": 4.3, "Cl81–H82": 1.28, "Si49–Si52": 2.42}, "stiff_vibrations_per_cm": [2918], "bonded_neighbours_Å": {"Si49": "Br73 2.22, Si41 2.35, Si48 2.35, Si52 2.42", "Si52": "Br76 2.22, Si44 2.35, Si43 2.35, Si49 2.42", "Cl81": "H82 1.28", "H82": "Cl81 1.28"}, "hirshfeld_charges_e": {"Si49": 0.07, "Si52": 0.07, "Cl81": -0.13, "H82": 0.06}, "gap_eV": {"r²SCAN+rVV10": 1.49, "HSE06-D3(BJ)": 1.93}, "dipole_e_Å": -0.71}, {"state": "the saddle", "is": "a saddle", "energy_eV": 1.87, "lengths_Å": {"Si49–Cl81": 3.11, "Si52–H82": 1.73, "Cl81–H82": 1.84, "Si49–Si52": 2.92}, "angles_deg": {"H82–Cl81–Si49": 28, "Si52–Si49–Cl81": 62, "Cl81–H82–Si52": 122, "Si49–Si52–H82": 33}, "imaginary_wavenumber_per_cm": 678, "stiff_vibrations_per_cm": [1389], "bonded_neighbours_Å": {"Si49": "H82 1.73, Br73 2.19, Si41 2.33, Si48 2.35, Si52 2.92", "Si52": "H82 1.73, Br76 2.19, Si44 2.33, Si43 2.35, Si49 2.92", "Cl81": "none", "H82": "Si49 1.73, Si52 1.73"}, "hirshfeld_charges_e": {"Si49": 0.14, "Si52": 0.14, "Cl81": -0.2, "H82": -0.05}, "gap_eV": {"r²SCAN+rVV10": 1.52, "HSE06-D3(BJ)": 1.98}, "dipole_e_Å": -0.62}, {"state": "the path's end", "is": "a minimum", "energy_eV": 0.43, "lengths_Å": {"Si49–Cl81": 2.07, "Si52–H82": 1.51, "Cl81–H82": 2.56, "Si49–Si52": 3.43}, "stiff_vibrations_per_cm": [1984], "bonded_neighbours_Å": {"Si49": "Cl81 2.07, Br73 2.24, Si48 2.36, Si41 2.38", "Si52": "H82 1.51, Br76 2.20, Si44 2.32, Si43 2.34", "Cl81": "Si49 2.07", "H82": "Si52 1.51"}, "hirshfeld_charges_e": {"Si49": 0.15, "Si52": 0.14, "Cl81": -0.08, "H82": -0.1}, "gap_eV": {"r²SCAN+rVV10": 1.52, "HSE06-D3(BJ)": 1.97}, "dipole_e_Å": -0.5}]}, "structures": {"about": "Positions in Å of the reacting groups and the atoms that hold them, with the vacuum along +z. The minima and saddles are r²SCAN+rVV10's. The slab is periodic in its plane, so two bonded atoms may be printed a cell apart.", "the path's start": "Si41 4.14 6.73 13.72; Si43 4.01 1.42 13.71; Si44 6.73 4.14 13.71; Si48 1.42 4.01 13.72; Si49 3.22 4.93 14.92; Si52 4.93 3.22 14.92; Br73 2.72 5.42 17.03; Br76 5.44 2.71 17.02; Cl81 2.74 2.65 19.92; H82 2.85 2.72 18.65", "the saddle": "Si41 4.20 6.76 13.66; Si43 3.98 1.39 13.76; Si44 6.77 4.20 13.66; Si48 1.39 3.98 13.76; Si49 3.08 5.14 14.91; Si52 5.14 3.08 14.91; Br73 2.47 6.14 16.77; Br76 6.13 2.48 16.77; Cl81 2.76 2.77 16.91; H82 3.74 3.74 15.69", "the path's end": "Si41 4.16 6.69 13.75; Si43 4.02 1.34 13.71; Si44 6.85 4.14 13.66; Si48 1.38 4.03 13.77; Si49 2.78 5.33 15.14; Si52 5.24 2.97 14.86; Br73 1.66 7.09 15.98; Br76 5.75 2.78 16.99; Cl81 2.98 4.45 17.01; H82 4.18 4.05 14.79"}, "run_times": ["search for the step's paths with the learned potential PET-MAD and D3(BJ) (82 atoms): 2,601 s on 16 vCPUs (AMD EPYC).", "starts for a second search with the learned potential PET-MAD and D3(BJ) (82 atoms): 282 s on 8 vCPUs (AMD EPYC).", "searches for saddles and their ends with a learned potential, and not DFT (82 atoms): 42 s on one shared H100.", "single points on a second search's paths with the learned potential PET-MAD and D3(BJ) (82 atoms): 33 s on 4 vCPUs (Intel Xeon).", "search for the lowest product with the learned potential PET-MAD and D3(BJ) (82 atoms): 253 s on 16 vCPUs (AMD EPYC).", "first guesses at the step's saddles with the learned potential PET-MAD and D3(BJ) (82 atoms): 283 s on 16 vCPUs (AMD EPYC).", "relaxations with a learned potential, and not DFT (82 atoms): 46 s on one shared H100.", "checks of the proposed structures with the learned potential PET-MAD and D3(BJ) (82 atoms): 20 s on 8 vCPUs (AMD EPYC).", "single points of a molecule or a capped cluster in HSE06-D3(BJ), ωB97M-V, r²SCAN+rVV10, in a triple-zeta basis, in PySCF, 4 runs (23 to 25 atoms): 252 to 489 s each on 16 vCPUs (AMD EPYC).", "single points of a molecule or a capped cluster in HSE06-D3(BJ), ωB97M-V, r²SCAN+rVV10, in a triple-zeta basis, in PySCF (2 atoms): 6 s on 8 vCPUs (AMD EPYC)."]}